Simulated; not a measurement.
{"material": "amorphous SiO₂/largely crystalline HfO₂ with an oxide layer of 50% Sc and 50% Tc", "family": "dipole layers between amorphous silica and largely crystalline hafnia", "design": {"dopant": "Sc", "codopant": "Tc", "share": 50}, "added_cations_1e14_per_cm2": {"Sc": 3.63, "Tc": 3.63}, "method": "Learned potentials made this structure. NEP89 quenched the two films, and PET-MAD relaxed them, and then, with every mass set to 25 u, melted the middle of the stack at 5000 K, held it at 3200 K for 4.5 ps, cooled it to 1400 K in 9 ps and then to 100 K, and relaxed it. r²SCAN at 500 eV (PAW, Γ point, dipole correction) then relaxed it for up to 12 steps, towards 0.12 eV/Å. Atoms tagged 0 stayed where the potentials put them, and those tagged 2 moved as one body. The undoped stacks' and crystalline oxides' values were calculated beforehand in the DFT code, with the same PAW files. A threshold shift is the vacuum step of a blank, which is the same stack with a layer of HfO₂, less this stack's. In trials with Tc alone, no chain of bonds joined the silica to the hafnia in 8 of 11 cells. The shift of such a cell is that of two separate faces with the oxide between them, and not of a bonded gate stack.", "check_against_measurements": "This method missed its check: for six elements, differences between mean shifts were 0.32 V off, where 0.25 was allowed and predicting no change gives 0.44. That supports a large change's direction, and not its size. The other quantities are unchecked. Measured with Sc alone, in other stacks: −0.05 V for a whole film of its oxide, with fixed charge taken out (Adachi et al., ECS Transactions 11(4), 157, 2007). No measured shift was compared for Tc.", "limits": "There is no silicon channel, gate metal or fixed charge, and the layer was put at the interface by hand. The potentials have no explicit long-range electrostatics. PET-MAD's energies favour large dipoles more than r²SCAN's do, so it probably exaggerates differences between layers. The slab's free faces can set its gap. The melt's height is fixed by an assumed volume for each oxide, which the added thickness mostly repeats.", "note": "This is one small glass. Its step scatters from glass to glass by 0.6 to 1.2 V, depending on the layer, so only the mean of many is a prediction. A state's shares are as the DFT code divides it among the atoms, and another division would give other shares.", "zero_of_the_shifts": "The blank only adds HfO₂ to HfO₂, which should shift nothing, yet its vacuum step lies 0.26 ± 0.05 V from that of the stack with no layer, for an unknown cause. So the zero of these shifts is unsure by about that much, and those from the blank were mostly more negative than the measured ones. This layer's mean shift is negative from the blank and positive from the stack with no layer, so the calculation doesn't show which way it moves a threshold.", "threshold_shift_of_all_cells_V": {"mean": -0.241, "standard_error": 0.084, "cells": 105, "mean_from_the_stack_with_no_layer": 0.039}, "r2SCAN": {"vacuum_step_hafnia_less_silica_eV": 0.396, "slab_gap_eV": 2.204, "highest_filled_state_shares": {"Si": 0.02, "O": 0.96, "Hf": 0.0, "Sc": 0.0, "Tc": 0.0}, "lowest_empty_state_shares": {"Si": 0.0, "O": 0.46, "Hf": 0.02, "Sc": 0.01, "Tc": 0.51}, "threshold_shift_V": -1.357, "largest_force_left_eV_per_angstrom": 0.38, "dopants": {"Sc": {"effective_coordination_number": 4.93, "oxygen_bond_angstrom": 2.074, "share_of_its_oxygens_on_Si": 0.11, "share_of_its_oxygens_on_Hf": 0.67}, "Tc": {"effective_coordination_number": 3.92, "oxygen_bond_angstrom": 1.737, "share_of_its_oxygens_on_Si": 0.11, "share_of_its_oxygens_on_Hf": 0.32}}, "Si_O_Si_bridges": 45, "oxygens_on_one_Si": 5, "O_O_bonds": 0}, "structure_from_the_learned_potentials": {"cell_angstrom": [10.5, 10.5, 31.0], "elements": "Si O Si O O Si Si O Si O O O O Si O Si O O O O Si O Si O O Si Si Si O O O O Si O O Si O O O Si O O O Si O Si O O O O O O O Si Si O O O O O O O Si Si Si O Si O O Si O O Hf Hf Hf Hf Hf O O O Hf Hf O Hf Hf O O O O O O Hf O O O O O O Hf Hf O Hf O O O O O O Hf O O O Hf O Hf O Hf Hf O O O O O Hf O Hf O O O O O Hf Hf O Hf Hf O O O O O O O O O O Sc O O Tc O O Tc O O Sc Tc O O O Sc O Sc O O O O O O Tc O O", "tags": "1111001010010000000001011110000101010010101000101011001100011111111100112221222221112211211212121111121211121212221211212212121212211221211121221111111111111111111111111111", "positions_angstrom": [[7.186, 4.788, 9.315], [5.146, 2.196, 12.002], [1.206, 1.203, 13.011], [0.119, 1.018, 11.737], [0.617, 8.298, 5.979], [5.634, 7.336, 8.66], [5.659, 3.723, 11.726], [6.863, 6.361, 9.109], [9.814, 8.366, 11.79], [8.092, 10.269, 8.055], [0.619, 5.64, 6.115], [4.976, 8.031, 9.938], [3.835, 1.949, 5.489], [0.667, 4.243, 6.945], [4.625, 6.351, 7.834], [8.202, 0.136, 6.461], [4.425, 3.103, 7.73], [7.179, 9.641, 5.649], [0.771, 4.534, 8.543], [8.822, 2.155, 8.689], [4.677, 1.736, 8.569], [6.105, 3.93, 10.155], [8.435, 2.931, 7.323], [2.448, 8.819, 9.925], [6.947, 3.979, 12.68], [3.221, 5.766, 11.797], [3.958, 1.202, 11.445], [1.352, 7.004, 6.575], [7.817, 1.752, 6.338], [5.42, 7.312, 5.487], [9.778, 3.491, 6.623], [10.257, 8.602, 10.177], [3.579, 0.453, 6.132], [8.449, 1.843, 12.875], [2.006, 3.444, 6.512], [3.797, 8.602, 10.884], [9.753, 10.49, 5.98], [1.272, 7.04, 8.208], [3.502, 7.396, 11.933], [5.799, 8.831, 6.054], [4.236, 10.064, 11.445], [2.869, 7.014, 6.026], [2.634, 1.467, 12.265], [7.788, 0.97, 9.104], [6.238, 1.427, 8.893], [0.658, 9.84, 6.477], [8.536, 4.803, 10.203], [2.009, 0.063, 5.922], [0.296, 5.933, 10.632], [0.725, 9.852, 8.086], [8.105, 0.637, 10.612], [5.628, 10.22, 16.893], [3.978, 0.544, 7.71], [3.627, 3.347, 6.334], [9.382, 5.549, 11.344], [8.946, 9.602, 12.371], [5.976, 8.555, 7.647], [4.214, 4.76, 5.736], [7.401, 4.099, 7.846], [2.141, 5.16, 12.781], [8.877, 7.014, 11.824], [3.801, 1.728, 9.916], [8.35, 3.412, 13.268], [1.34, 5.704, 9.465], [9.054, 0.674, 11.927], [4.594, 4.914, 11.964], [1.025, 8.764, 9.237], [9.526, 4.479, 12.598], [4.566, 9.791, 5.571], [4.319, 6.324, 6.231], [0.859, 2.555, 13.824], [2.773, 5.637, 10.152], [6.887, 4.411, 23.981], [9.474, 2.658, 25.079], [4.224, 9.66, 25.072], [0.539, 5.824, 17.916], [9.476, 9.658, 25.077], [8.327, 0.911, 25.505], [5.478, 6.159, 23.496], [2.756, 6.16, 23.692], [1.64, 4.411, 23.983], [8.099, 4.45, 19.828], [6.417, 7.93, 21.754], [0.333, 2.793, 21.349], [9.473, 6.157, 25.079], [5.518, 4.414, 25.456], [1.226, 6.129, 19.933], [9.46, 4.317, 21.388], [0.268, 7.913, 25.445], [4.669, 3.382, 18.813], [10.011, 1.887, 17.393], [1.64, 7.911, 23.976], [1.306, 7.905, 21.77], [8.326, 4.411, 25.507], [4.356, 4.214, 21.324], [0.267, 4.406, 25.453], [1.849, 2.725, 20.011], [1.24, 0.866, 21.841], [2.543, 0.705, 20.032], [2.373, 7.903, 19.656], [9.956, 4.099, 18.729], [6.889, 7.906, 23.977], [1.45, 4.476, 21.884], [2.753, 2.663, 23.696], [6.638, 0.862, 21.924], [7.166, 2.749, 19.996], [6.01, 2.376, 16.542], [0.229, 2.653, 23.497], [5.41, 5.972, 21.34], [8.008, 6.157, 23.685], [9.187, 6.452, 19.667], [5.474, 2.669, 23.496], [6.89, 0.911, 23.978], [2.753, 9.662, 23.684], [10.485, 9.526, 21.406], [5.516, 0.912, 25.444], [5.737, 2.664, 21.289], [5.341, 9.88, 21.336], [8.327, 7.904, 25.505], [6.134, 9.281, 19.588], [8.003, 2.662, 23.691], [3.077, 7.914, 25.503], [1.177, 9.624, 19.814], [4.224, 2.662, 25.082], [9.238, 7.87, 21.759], [1.638, 0.91, 23.978], [5.753, 7.549, 16.516], [3.077, 0.909, 25.503], [9.881, 1.491, 20.06], [0.226, 9.662, 23.492], [5.518, 7.911, 25.448], [7.853, 7.974, 20.151], [9.139, 3.771, 16.758], [3.076, 4.414, 25.513], [4.225, 6.161, 25.081], [10.408, 6.189, 21.423], [5.476, 9.656, 23.489], [9.911, 9.733, 17.816], [1.52, 7.517, 17.891], [6.815, 4.502, 21.858], [0.233, 6.156, 23.498], [2.221, 4.659, 18.195], [0.267, 0.906, 25.451], [8.0, 9.658, 23.695], [8.569, 3.621, 14.828], [7.506, 4.266, 17.834], [7.233, 6.2, 17.296], [3.365, 3.041, 16.339], [4.023, 8.507, 18.285], [9.312, 0.609, 18.531], [7.688, 0.714, 18.184], [8.888, 9.726, 20.129], [4.864, 3.473, 17.095], [3.533, 9.376, 20.689], [4.379, 1.216, 20.792], [0.857, 4.487, 14.139], [5.641, 8.796, 17.736], [6.657, 6.064, 19.712], [3.782, 6.545, 20.33], [2.465, 1.073, 18.156], [1.625, 2.805, 17.698], [10.331, 8.894, 15.526], [2.751, 4.652, 20.163], [0.608, 4.227, 16.242], [5.356, 5.061, 16.607], [9.168, 5.872, 16.781], [1.215, 10.343, 13.848], [7.464, 8.07, 18.076], [2.567, 8.502, 15.143], [1.034, 8.399, 14.477], [0.755, 6.645, 14.588], [0.699, 8.187, 12.555]]}, "structure_after_r2SCAN": {"cell_angstrom": [10.5, 10.5, 31.0], "elements": "Si O Si O O Si Si O Si O O O O Si O Si O O O O Si O Si O O Si Si Si O O O O Si O O Si O O O Si O O O Si O Si O O O O O O O Si Si O O O O O O O Si Si Si O Si O O Si O O Hf Hf Hf Hf Hf O O O Hf Hf O Hf Hf O O O O O O Hf O O O O O O Hf Hf O Hf O O O O O O Hf O O O Hf O Hf O Hf Hf O O O O O Hf O Hf O O O O O Hf Hf O Hf Hf O O O O O O O O O O Sc O O Tc O O Tc O O Sc Tc O O O Sc O Sc O O O O O O Tc O O", "tags": "1111001010010000000001011110000101010010101000101011001100011111111100112221222221112211211212121111121211121212221211212212121212211221211121221111111111111111111111111111", "positions_angstrom": [[7.186, 4.786, 9.316], [5.126, 2.222, 11.97], [1.163, 1.297, 12.952], [0.086, 1.099, 11.675], [0.617, 8.298, 5.979], [5.634, 7.336, 8.66], [5.635, 3.744, 11.68], [6.863, 6.361, 9.109], [9.825, 8.371, 11.787], [8.092, 10.269, 8.055], [0.619, 5.64, 6.115], [4.982, 8.069, 9.918], [3.835, 1.949, 5.489], [0.667, 4.243, 6.945], [4.625, 6.351, 7.834], [8.202, 0.136, 6.461], [4.425, 3.103, 7.73], [7.179, 9.641, 5.649], [0.771, 4.534, 8.543], [8.822, 2.155, 8.689], [4.677, 1.736, 8.569], [6.069, 3.929, 10.1], [8.435, 2.931, 7.323], [2.457, 8.837, 9.901], [6.936, 4.016, 12.579], [3.233, 5.815, 11.745], [3.93, 1.242, 11.432], [1.352, 7.004, 6.575], [7.817, 1.752, 6.338], [5.42, 7.312, 5.487], [9.778, 3.491, 6.623], [10.246, 8.599, 10.16], [3.579, 0.453, 6.132], [8.424, 1.866, 12.854], [2.006, 3.444, 6.512], [3.8, 8.638, 10.867], [9.753, 10.49, 5.98], [1.272, 7.04, 8.208], [3.523, 7.435, 11.912], [5.799, 8.831, 6.054], [4.204, 10.106, 11.424], [2.869, 7.014, 6.026], [2.595, 1.557, 12.208], [7.788, 0.97, 9.104], [6.238, 1.427, 8.893], [0.658, 9.84, 6.477], [8.532, 4.811, 10.194], [2.009, 0.063, 5.922], [0.284, 5.913, 10.632], [0.725, 9.852, 8.086], [8.085, 0.626, 10.607], [5.104, 10.816, 16.738], [3.978, 0.544, 7.71], [3.627, 3.347, 6.334], [9.371, 5.542, 11.363], [8.972, 9.626, 12.355], [5.976, 8.555, 7.647], [4.214, 4.76, 5.736], [7.401, 4.099, 7.846], [2.128, 5.222, 12.682], [8.879, 7.025, 11.808], [3.78, 1.747, 9.894], [8.302, 3.44, 13.249], [1.324, 5.703, 9.473], [9.041, 0.702, 11.918], [4.592, 4.95, 11.908], [1.023, 8.777, 9.248], [9.477, 4.489, 12.605], [4.566, 9.791, 5.571], [4.319, 6.324, 6.231], [0.798, 2.621, 13.782], [2.782, 5.692, 10.1], [6.356, 5.05, 23.684], [8.943, 3.296, 24.783], [3.692, 10.299, 24.775], [0.194, 6.39, 17.59], [8.945, 10.296, 24.78], [7.796, 1.55, 25.208], [4.946, 6.797, 23.2], [2.225, 6.798, 23.395], [1.109, 5.049, 23.687], [7.547, 5.155, 19.544], [5.885, 8.57, 21.488], [-0.237, 3.406, 21.028], [8.942, 6.795, 24.782], [4.987, 5.052, 25.159], [0.673, 6.754, 19.618], [8.924, 4.963, 21.108], [-0.264, 8.551, 25.149], [4.422, 3.937, 17.782], [9.798, 2.415, 17.423], [1.109, 8.55, 23.679], [0.778, 8.587, 21.427], [7.795, 5.049, 25.211], [3.922, 4.758, 20.748], [-0.264, 5.045, 25.156], [1.293, 3.315, 19.669], [0.813, 1.508, 21.56], [2.115, 1.343, 19.76], [1.855, 8.541, 19.421], [9.455, 4.723, 18.538], [6.358, 8.544, 23.68], [0.933, 5.09, 21.588], [2.222, 3.301, 23.399], [6.19, 1.457, 21.609], [6.636, 3.425, 19.619], [5.392, 2.891, 15.42], [-0.302, 3.291, 23.201], [4.85, 6.58, 21.085], [7.477, 6.795, 23.389], [8.631, 7.048, 19.436], [4.943, 3.307, 23.199], [6.359, 1.549, 23.681], [2.222, 10.3, 23.387], [9.964, 10.28, 21.058], [4.985, 1.551, 25.148], [5.318, 3.26, 21.009], [4.874, 10.489, 21.024], [7.796, 8.542, 25.208], [5.7, 9.886, 19.266], [7.471, 3.301, 23.394], [2.546, 8.553, 25.206], [0.675, 10.318, 19.453], [3.693, 3.301, 24.785], [8.716, 8.578, 21.432], [1.106, 1.549, 23.681], [5.372, 8.236, 16.034], [2.546, 1.548, 25.206], [9.317, 1.91, 20.011], [-0.306, 10.3, 23.195], [4.986, 8.55, 25.152], [7.301, 8.53, 19.868], [8.755, 4.262, 16.667], [2.545, 5.052, 25.216], [3.694, 6.8, 24.785], [9.866, 6.855, 21.127], [4.945, 10.295, 23.192], [9.222, 10.32, 17.266], [1.093, 8.104, 17.612], [6.278, 5.106, 21.594], [-0.299, 6.794, 23.202], [1.856, 5.255, 17.94], [-0.264, 1.544, 25.155], [7.468, 10.296, 23.398], [8.293, 3.644, 14.815], [7.046, 5.037, 17.474], [6.943, 6.82, 16.597], [2.795, 3.972, 15.556], [3.629, 8.877, 18.011], [8.817, 1.103, 18.247], [7.287, 1.571, 17.803], [8.432, 10.254, 19.636], [4.484, 4.125, 16.108], [3.06, 10.007, 20.36], [3.932, 1.839, 20.506], [1.103, 4.532, 14.252], [5.188, 9.302, 17.408], [6.108, 6.73, 19.558], [3.168, 7.17, 20.224], [2.278, 1.707, 17.879], [1.331, 3.348, 17.477], [10.251, 8.991, 15.361], [2.183, 5.286, 19.934], [0.212, 4.57, 16.094], [5.21, 5.638, 15.65], [8.888, 6.362, 16.369], [1.21, 10.409, 13.732], [6.974, 8.501, 17.753], [2.547, 8.793, 15.199], [1.073, 8.528, 14.455], [0.935, 6.764, 14.619], [0.717, 8.193, 12.527]]}, "run_times": ["melt and quench of 2 cells with the learned potential PET-MAD, 64 runs (172 atoms): 2,296 to 7,483 s each on 4 vCPUs (AMD EPYC, Intel Xeon).", "r²SCAN relaxation, 128 runs (172 atoms): 174 to 1,281 s each on 16 vCPUs (AMD EPYC, Intel Xeon).", "HSE06 single point, 4 runs (172 atoms): 741 to 2,002 s each on 16 vCPUs (AMD EPYC, Intel Xeon)."]}